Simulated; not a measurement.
{"fragment": "Cl", "formula": "Cl", "covered_by": "Pt*, 16 in the cell, or 10.1 a nm²", "face": "PtSi(011)", "about": "Part of a network of reactions for the thermal atomic layer deposition of PtSi on itself. The slab was cut from the crystal at rev-vdW-DF2's lattice (a = 5.657, b = 3.626, c = 5.967 Å), and is 8.2 Å thick, with its lowest 50% of atoms held and Si outermost. In rev-vdW-DF2 it had the lowest surface energy of 37 endings of 9 low-index faces that aren't polar, each in its smallest cell, at chemical potentials midway between those of the film's equilibria with its two neighbouring solids. In rev-vdW-DF2's tests of this slab with Cl, CO and an adatom, a finer k-mesh than the energies' moved an energy of adsorption by up to 0.02 eV (1.4%), and more held layers by 0.11 eV (9.7%), where the percentages are of those energies' mean size.", "method": "Plane-wave PAW DFT in our DFT code. rev-vdW-DF2 made the structures and vibrations, from starts that learned potentials proposed, and r²SCAN+rVV10, optB88-vdW and RPBE are single points on those structures. optB88-vdW is close kin to rev-vdW-DF2, so their agreement shows little. RPBE has no dispersion, so it binds large fragments too weakly, to the slab and to each other. A star marks what is adsorbed. Energies are electronic, with no zero-point energy unless they say so. PET-MAD ran with D3 dispersion. The slab is Pt48Si48, with its lowest 48 atoms held, in a cell of 1.58 nm² by 25 Å, with a dipole correction. Its k-mesh is 2×2 shifted for structures and 2×2 shifted for energies, which are extrapolated from a Gaussian smearing of 0.2 eV. Each energy had a search for lower electronic states. rev-vdW-DF2's also tested for a magnet, and the other methods have spin only where it found one. In a bond or a structure the slab's atoms are marked (s) and the layer's (l), and z is from the slab's highest atom under the layer alone. Atoms count as bonded within 1.22 times the sum of their covalent radii plus 0.1 Å, and hollows of different stacking aren't told apart. Wavenumbers are with the slab held still, so by the reduced mass the stretch of a bond to one of its atoms is too low, by up to about half where that atom is much the lighter. The layer is held still too, so the stretch of a heavy atom's bond to one of its light atoms can be several times too low. The layer serves as the surface. Its atoms stay near their places in the lowest arrangement found in which all touch the slab, and none of the slab's moves by over about 1.8 Å. Each energy is taken against that layer alone. Whatever the equation names is added to the whole layer. Whether such a layer would form, or last at a process's temperature, isn't tested here.", "the_layer_alone_in_rev-vdW-DF2": {"copies_by_their_bonds": {"Pt to 2 Pt and 2 Si": 5, "Pt to 1 Pt and 2 Si": 4, "Pt to 3 Pt and 2 Si": 3, "Pt to 2 Si": 3, "Pt to 2 Pt and 1 Si": 1}, "contacts_of_bonding_length_between_copies": {"Pt–Pt": 24}, "it_rebuilds_the_face": "It moves atoms of the slab by up to about 1.8 Å."}, "known_errors": ["Against 9 binding energies of H, O and small molecules on Ru, Rh and Ir, derived from measurements, the mean absolute error was 0.33 eV (29% of the mean size) in rev-vdW-DF2, 0.49 (43%) in r²SCAN+rVV10, 0.33 (29%) in optB88-vdW and 0.29 (25%) in RPBE. In rev-vdW-DF2, all of them were too strong. RPBE's error is mostly that of NH₃ and two alkanes, which it binds too weakly or not at all. In rev-vdW-DF2, 7 differences between them of over 0.2 eV (0.61 on average) were 25% off, and 100% had the right sign. So rev-vdW-DF2 missed our pass mark (0.2 eV and 25%, with differences under 50% off and 85% right in sign). Trends between faces are barely tested. No measured case had a halogen, a precursor or a large ligand, or was on Mo or a compound.", "That check is of clean faces. Among spectators only two values were checked, water's binding among O on Ru and CO's barrier to burning among O on Rh (with 0.44 of a layer, against the measured 0.5), and the mean absolute error was 0.18 eV (20% of the mean size) in rev-vdW-DF2, 0.33 (37%) in r²SCAN+rVV10, 0.18 (21%) in optB88-vdW and 0.27 (30%) in RPBE. These are too few for a pass.", "A lower arrangement may exist. A fragment that is no step's reactant has seldom had such a start.", "Of 161 random states and tops on covered faces, a search twice as long from another seed found one lower by over 0.1 eV for 29 (18%), by 1.12 eV at most, and only a higher one for 25. It found one for 1 of the 2 that had none.", "In 14 random cases with no spin in the narrower cells, VASP's r²SCAN+rVV10 gave the saddles' heights over their two ends within 0.008 eV of this program's on average (1.0% of their mean size), and 0.04 eV at worst."], "search": "The learned potential PET-MAD relaxed 32 starts. Another learned potential relaxed the lowest again, with more starts. DFT relaxed 5 of the proposed structures.", "reaction": "Cl(g) → Cl*", "its_energy_eV": {"covered": {"rev-vdW-DF2": -3.32, "r²SCAN+rVV10": -3.55, "optB88-vdW": -3.31, "RPBE": -2.8, "range": "0.75 eV, 23% of their mean size (0.24 eV without RPBE)", "signs": "agree"}, "clean": {"rev-vdW-DF2": -3.82, "r²SCAN+rVV10": -4.0, "optB88-vdW": -3.79, "RPBE": -3.49}}, "rise_from_the_clean_face_eV": {"rev-vdW-DF2": 0.5, "r²SCAN+rVV10": 0.46, "optB88-vdW": 0.48, "RPBE": 0.68, "range": "0.22 eV, 42% of their mean size (0.04 eV without RPBE)", "signs": "agree"}, "in_rev-vdW-DF2": {"bonded": "Cl to 2 Pt", "bonded_on_the_clean_face": "Cl to 1 Si", "bonds_to_the_slab_Å": {"Cl1–Pt(l)": [2.43, 2.48]}, "bader_charge_e": -0.38, "work_function_eV": {"the_layer_alone": 5.36, "with_it": 5.42}, "wavenumbers_cm-1": "80 175 211", "structure_Å": "Cl1 0.00 0.00 1.67; Pt(l) 1.33 0.36 -0.33; Pt(l) -2.00 1.29 0.97"}, "doubts": ["Some of these results are doubtful; see the notes after them."], "notes_on_the_results": {"doubts": ["Cl* moves an atom of the slab or the layer by 0.94 Å, so it doesn't simply lie on the face as that was cut.", "In rev-vdW-DF2 1 of 5 starts of Cl* didn't stay as they were. The lowest of those moved an atom of the surface by 2.7 Å, 3.31 eV below the given state, which may be short-lived."]}, "run_times": ["a search for a fragment's layers with the learned potential PET-MAD (128 atoms): 9,086 s on 16 vCPUs (AMD EPYC).", "anneals by molecular dynamics, and relaxations with a learned potential, and not DFT (112 atoms): 109 s on one shared H100.", "relaxations with a learned potential, and not DFT, 2 runs (112 to 113 atoms): 4 to 12 s each on one shared H100.", "rev-vdW-DF2 relaxation of a slab in our DFT code, 10 runs (112 to 113 atoms): 139 to 663 s each on 16 vCPUs (AMD EPYC, Intel Xeon).", "rev-vdW-DF2 single point on a slab in our DFT code, with a search for lower electronic states, 3 runs (112 to 113 atoms): 47 to 788 s each on 16 vCPUs (AMD EPYC, Intel Xeon).", "a search for a fragment's poses with the learned potential PET-MAD (113 atoms): 172 s on 16 vCPUs (AMD EPYC).", "r²SCAN+rVV10 single point on a slab in our DFT code, with a search for lower electronic states, 2 runs (112 to 113 atoms): 173 to 253 s each on 16 vCPUs (AMD EPYC).", "optB88-vdW single point on a slab in our DFT code, with a search for lower electronic states, 2 runs (112 to 113 atoms): 44 to 76 s each on 16 vCPUs (AMD EPYC).", "RPBE single point on a slab in our DFT code, with a search for lower electronic states, 2 runs (112 to 113 atoms): 57 to 110 s each on 16 vCPUs (AMD EPYC, Intel Xeon).", "rev-vdW-DF2 force constants of an adsorbate by finite differences in our DFT code (113 atoms): 281 s on 16 vCPUs (Intel Xeon)."]}